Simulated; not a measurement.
{"formula": "MnPt3", "space_group": "I4/mmm", "property": "orbital make-up of the electronic states", "method": {"name": "r²SCAN, with Löwdin's projections of the states", "program": "our DFT code", "known_error": "In our tests on 61 crystals, our DFT code and VASP agreed within 0.05 eV on a centre and 1 point on a share nine times in ten, but another choice of orbitals often changes a share by 10 to 60% of itself, and typically moves a centre by 0.1 eV, or by 0.3 for an early metal's d and 0.7 for a metal's p."}, "notes": ["Our DFT code projects the states on free atoms' orbitals, made orthogonal by Löwdin's method, and our own script averages over energy, so counts and shares are approximate.", "A shell's centre is the mean energy of the middle 80% of its filled states, over all its element's atoms, and its marks are the means around their 10% and 90% points. Its count includes its share of the bonds, so a formally empty shell has one too.", "Energies are from the Fermi level, and states are counted down to −12 eV. A shell may have gaps between its marks, so its centre is a mean and needn't be a level. Weight in a distant band can pull a mark far out, and the centre too.", "Densities of states are of both spins, and are converged to about 5%, except beside narrow peaks and in dips. Those at the Fermi level are averaged over about 0.1 eV, so beside a steep edge they take in its tail.", "The rest of the states lies in shells that aren't named, such as most elements' outer s, or in no orbital, as between the atoms. Most metals' empty p shells aren't projected on, so their neighbours' counts and shares take in part of that weight.", "These states are calculated without spin–orbit coupling, which would split Pt 5d.", "The remaining notes are on the crystal's structure and ground state.", "r²SCAN can give a metal moments that are too large, or that the real one lacks, and can choose the wrong order."], "values": {"filled_shells": {"Mn 3d": {"electrons_per_atom": 5.5, "centre_eV": -3.06, "lower_mark_eV": -5.3, "upper_mark_eV": -1.2}, "Pt 5d": {"electrons_per_atom": 9.0, "centre_eV": -3.43, "lower_mark_eV": -5.9, "upper_mark_eV": -0.8}}, "states_at_the_fermi_level_per_eV_per_atom": 1.07, "mean_states_per_eV_per_atom_in_ranges_from_the_fermi_level": {"−1.5 to 0 eV": 1.02, "−0.3 to 0 eV": 1.07, "0 to 0.3 eV": 0.9, "0 to 1.5 eV": 0.41}, "shares_at_the_fermi_level_percent": {"Pt 5d": 81, "Mn 3d": 8, "the rest": 11}, "states_at_the_fermi_level_per_eV_per_atom_of_its_element": {"Mn 3d": 0.35, "Pt 5d": 1.15}}, "structure": {"cell": {"a": 3.908, "c": 7.868}, "sites": [["Mn", "2a", 0, 0, 0], ["Pt", "2b", 0, 0, 0.5], ["Pt", "4d", 0, 0.5, 0.25]], "relaxed_in": "r²SCAN", "starting_structure": "a calculated one from the Alexandria database"}, "ground_state": {"method": "r²SCAN", "program": "our DFT code", "energy_above_hull_meV_per_atom": 78, "magnetic_order": "antiferromagnetic"}, "notes_on_the_results": {"notes": ["Within 1.5 eV of the Fermi level the density of states, per eV and atom and averaged over about 0.1 eV, is highest (1.30) at −1.45 eV. Within 1.5 eV of the Fermi level it is lowest (0.16) at +0.85 eV.", "The remaining notes are on the crystal's structure and ground state.", "The crystal lies 78 meV per atom above another structure of this formula, a measured one (COD 1523341) in space group Pm-3m."]}, "run_times": {"this_property": ["Our DFT code, r²SCAN single point with density of states (8 atoms, 405 k-points, 2,601-point k-mesh for the density of states, spin-polarised): 18 s on 16 vCPUs (AMD EPYC)."]}}